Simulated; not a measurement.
{"formula": "LaAuSnTe3", "space_group": "P2_1/m", "property": "effective masses", "method": {"name": "r²SCAN+rVV10 without spin–orbit coupling or phonons, as the bare bands' conductivity masses, averaged over each edge's carriers at 300 K", "program": "The DFT code and BoltzTraP2 26.3.1", "known_error": "In our tests against HSE06 with spin–orbit coupling, r²SCAN's mean masses were 8% off for the electrons of 12 semiconductors and 13% off for the holes of nine, which were mostly too light."}, "notes": ["A carrier's mass is the harmonic mean over directions.", "The distance to the next band is the least at one k-point, among the states within 0.1 eV of the edge.", "Spin–orbit coupling on its heavy atoms can change the masses markedly.", "Coordinates of k are in the reciprocal axes of the conventional cell.", "The remaining notes are on the crystal's structure and ground state.", "Without spin–orbit coupling, a narrow gap in r²SCAN+rVV10 of a compound of Sb, Te, Hg or Tl can be too wide as well as too narrow."], "structure": {"cell": {"a": 8.996, "b": 4.339, "c": 9.741, "beta": 100.43}, "sites": [["La", "2e", 0.1671, 0.25, 0.2524], ["Au", "2e", 0.0772, 0.25, 0.5771], ["Sn", "2e", 0.6574, 0.25, 0.1518], ["Te", "2e", 0.0938, 0.25, 0.87], ["Te", "2e", 0.5923, 0.25, 0.8351], ["Te", "2e", 0.7438, 0.25, 0.491]], "relaxed_in": "r²SCAN+rVV10", "starting_structure": "a calculated one from the Alexandria database"}, "values": {"electron_mass_mₑ": 0.31, "electron_masses_by_direction_mₑ": {"along b": 0.24, "at 7° from a": 0.26, "at 7° from the normal to the ab plane": 0.59}, "electron_density_of_states_mass_mₑ": 0.33, "effective_density_of_conduction_states_at_300_K_per_cm3": 4.7e+18, "conduction_bottom_at": "Γ", "distance_to_the_next_conduction_band_eV": 0.16, "hole_mass_mₑ": 0.39, "hole_masses_by_direction_mₑ": {"along b": 0.22, "at 9° from a": 0.43, "at 9° from the normal to the ab plane": 1.1}, "hole_density_of_states_mass_mₑ": 0.53, "effective_density_of_valence_states_at_300_K_per_cm3": 9.6e+18, "valence_top_at": "zone-boundary point k = (0.5, 0, −0.5)", "distance_to_the_next_valence_band_eV": 0.29}, "ground_state": {"method": "r²SCAN+rVV10", "program": "dft", "energy_above_hull_meV_per_atom": 86, "magnetic_order": "none"}, "run_times": {"this_property": ["r²SCAN+rVV10 single point with band energies, 6 runs (12 atoms, 72 k-points): from 13 s (bands at 48 k-points) to 43 s (bands at 257 k-points) on 16 vCPUs, summing to 2.8 min.", "BoltzTraP2, band interpolation and Boltzmann transport (12 atoms, 5 bands, 773 irreducible k-points): 21 s on 4 vCPUs (Intel Xeon).", "Together these used 46 vCPU-minutes."]}}